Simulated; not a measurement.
{"formula": "Pb2O3", "space_group": "P2_1/c", "property": "point defect", "of": {"defect": "Cl on O's site", "site": ["O", "4e", 0.3677, 0.1272, 0.7621]}, "method": {"name": "r²SCAN supercell at one k-point, searched from several starting structures in PBEsol, corrected for its size, and set against HSE06's band edges", "program": "VASP 6.6.1, with our DFT code for the band edges and the permittivity, and pydefect 0.10.1 for the correction", "known_error": "Twenty donors' levels were 0.15 eV from measured ones on average, but the seven deeper than 0.1 eV were 0.4 off and the worst 1.4; formation energies were 0.5 eV off for Schottky and Frenkel pairs, nearly all in halides, and a like calculation of neutral oxygen vacancies was 0.8 eV off."}, "notes": ["Only the nearest neighbours are listed, so longer bonds may be left out.", "The remaining notes are on the crystal's structure and ground state.", "The gap in r²SCAN is typically 20 to 30% too narrow, by our tests."], "caution": "Some of these results are doubtful; see the notes after them.", "structure": {"cell": {"a": 7.601, "b": 5.673, "c": 7.879, "beta": 113.02}, "sites": [["Pb", "4e", 0.0871, 0.2457, 0.1165], ["Pb", "4e", 0.3876, 0.7423, 0.8499], ["O", "4e", 0.0629, 0.0697, 0.3584], ["O", "4e", 0.1907, 0.5899, 0.551], ["O", "4e", 0.3677, 0.1272, 0.7621]], "relaxed_in": "r²SCAN", "starting_structure": "a calculated one from the Materials Project"}, "values": {"host_band_gap_eV": 2.0, "stable_charges": null, "transition_levels": [{"charges": "+1/0", "above_valence_band_eV": null, "below_conduction_band_eV": null}, {"charges": "0/-1", "above_valence_band_eV": null, "below_conduction_band_eV": null}], "formation_energy_with_fermi_level_at_valence_band_top_eV": {"+1": 0.49, "0": null, "-1": 3.94}, "formation_energy_with_fermi_level_in_mid_gap_eV": null, "growth_for_these_energies": {"chemical_potentials_from_elements_at_0_K_eV": {"Cl": -1.2, "O": -0.26}, "in_equilibrium_with": ["the phases into which the crystal would decompose, in its place", "Cl₂ gas at 1000 K and 1 bar", "solid Pb₃O₄ from the Materials Project"]}, "unpaired_electrons": {"+1": 0, "0": 1, "-1": 0}}, "ground_state": {"method": "r²SCAN", "program": "our DFT code", "energy_above_hull_meV_per_atom": 9, "magnetic_order": "none"}, "notes_on_the_results": {"notes": ["Charges from +1 to −1 were calculated, in a supercell of 60 atoms whose images lie 9.5 Å apart. There, at one mean-value k-point, away from Γ, VASP relaxed eleven defect structures with PBEsol, and then, with r²SCAN, the best at each charge that the defect held. A relaxation stops, often at its first step in the second functional, once it is predicted to gain under 4 meV more in the first or 8 meV in the second, and that gain is counted. One that runs out of steps may have up to 50 meV left. The size correction (after Kumagai and Oba) uses a static permittivity of 21 to 34 by axis. Of three sites it is on the one that is lowest at a charge of +1, by 0.33 and 0.84 eV in PBEsol. Its other charges were started only there, and on another site its levels may differ.", "Aligned by the mean electrostatic potential, HSE06's valence-band top lies 0.42 eV below r²SCAN's, and its conduction-band bottom 0.18 eV above r²SCAN's, whose gap is 1.40 eV with the supercell's settings. These values leave out spin–orbit coupling, which narrows the ground state's gap by 0.02 eV. Unless it is said below, a deep level stays put while those edges move, so its depth changes by that edge's shift.", "The charges' crossing (+1/−1) lies 1.72 eV above the valence-band top.", "At a charge of +1, it has 4 Pb at 2.56 to 3.01 Å and 1 O at 3.05 Å, where O had 4 Pb at 2.11 to 2.98 Å and 1 O at 3.10 Å. At a charge of −1, it has 4 Pb at 2.65 to 2.95 Å and 1 O at 2.93 Å, where O had 4 Pb at 2.11 to 2.98 Å and 1 O at 3.10 Å, and lies 0.3 Å off the site. At a charge of 0 the defect has the localised electron. 27% of its orbital is on one Pb, with 43% in all on five O and 7% on one Cl nearby. The Pb's 5 bonds to O, of 2.12 to 2.20 Å, lengthen by between 0.09 and 0.14 Å, its bond to Cl, of 2.56 Å, lengthens by 0.10 Å, and its bond to Pb, of 3.23 Å, lengthens by 0.02 Å.", "By these energies the crystal can't form from O₂ at 1000 K and 1 bar (−1.10 eV for O), so, of the growths that its competing phases allow, the one that needs the least of that gas is taken, whether or not it is the best. These energies put the crystal 9 meV per atom above its competing phases of other formulas, which is within the functional's error, so it is taken as level with them, which narrows the chemical potentials' range or fixes them.", "The following capture's numbers are only for information, and aren't settled, since the energy of one of its two charges isn't. At a charge of 0 the defect can capture a hole from the valence-band top, which frees 1.65 eV. The atoms then move, by 2.5 amu^½ Å in mass-weighted distance, and give 0.72 eV to phonons, so the emission peaks at 0.93 eV. Of that relaxation, 0.21 eV is the correction for the cell's size, mostly for the ions' polarisation beyond it. The motion and its forces are only those within the cell. By the forces that set off that motion, the phonons' mean energy is 51 meV, and so the Huang–Rhys factor is 14. That makes the band 0.45 eV wide at half its height in the cold, and 0.52 eV at 300 K. The two states' parabolas cross 0.30 eV up, which is the classical barrier to capture without light. Any error in HSE06's gap passes into these energies.", "At a charge of 0 the electron is loosely trapped. In our tests such ones came out up to 1.1 eV deeper than in HSE06, so that charge's energy and levels aren't settled. That charge may be the lowest in mid-gap, so the energy there isn't settled.", "These numbers aren't settled, and are only for information. The charges that came out stable are +1, 0 and −1. With the Fermi level at the valence-band top, the formation energy came out at 2.15 eV at a charge of 0. A localised carrier's energy is from an orbital of the distorted cell without it, and moves with its band edge from r²SCAN to HSE06. Counted from the valence-band top, the runs put the level (+1/0) at 1.65 eV and the level (0/−1) at 1.79 eV. In mid-gap the formation energy came out at 1.49 eV.", "The remaining notes are on the crystal's structure and ground state.", "Learned potentials relaxed some other structures of this formula and put them higher, and DFT didn't calculate them, so one may still be lower."]}, "run_times": {"this_property": ["Our DFT code, r²SCAN single point (20 atoms, 36 k-points): 13 s on 4 vCPUs (AMD EPYC).", "Our DFT code, HSE06 single point with band energies (20 atoms, 75 k-points, bands at 2 k-points): 4.9 min on 16 vCPUs (AMD EPYC).", "Our DFT code, r²SCAN single point with band energies (20 atoms, 75 k-points, bands at 4 k-points): 28 s on 4 vCPUs (AMD EPYC).", "Our DFT code, r²SCAN DFPT Γ-point phonons, permittivity and Born charges with their ground state (20 atoms, 60 k-points, further k-points of its own for the field's response): 88 s on 16 vCPUs (AMD EPYC).", "pydefect, finite-size charge corrections, 19 runs: 2 to 5 s each on 4 vCPUs, summing to 61 s.", "Its runs, timed or not, include those on the perfect crystal, and any on an element, but not those behind its hull of competing phases."]}}